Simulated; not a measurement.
{"formula": "Y3O4Br", "space_group": "Cmcm", "property": "point defect", "of": {"defect": "Tb on Y's site", "site": ["Y", "8f", 0, 0.3141, 0.603]}, "method": {"name": "r²SCAN supercell at one k-point, searched from several starting structures in PBEsol, corrected for its size, and set against HSE06's band edges, with the 4f electrons of Tb held in the core, as many as Tb³⁺ has", "program": "VASP 6.6.1, with our DFT code for the band edges and the permittivity, and pydefect 0.10.1 for the correction", "known_error": "This sort of defect wasn't checked systematically, but donors' levels deeper than 0.1 eV were 0.4 eV from measured ones on average, and anion vacancies' 0.6 eV; any level at which the 4f shell of Tb gains or loses an electron is missing, and so is any charge that needs one; formation energies were 0.5 eV off for Schottky and Frenkel pairs, nearly all in halides, and a like calculation of neutral oxygen vacancies was 0.8 eV off."}, "notes": ["The competing phases have Tb only as trivalent, so a real phase with another valence could raise the defect's least cost.", "The 4f electrons of Tb are held in the core, so any band edge, level or trapping that they would bring is left out.", "Br₂ and O₂ are taken as no richer than at 1000 K and 1 bar, and all else is at 0 K.", "An electron that might trap itself beside it wasn't sought. Only the nearest neighbours are listed, so longer bonds may be left out. HSE06 often makes so wide a gap too narrow, by a few tenths of an eV or, in the widest, by over 2 eV, so levels may lie further from one edge or both than is given, and one just inside the true gap may be missed. The edges' error also passes into the formation energies of charged states, and of those with a shallow or localised carrier.", "The remaining notes are on the crystal's structure and ground state.", "The gap in r²SCAN is typically 20 to 30% too narrow, by our tests."], "caution": "Some of these results are doubtful; see the notes after them.", "values": {"host_band_gap_eV": 5.77, "stable_charges": [0], "transition_levels": [], "formation_energy_with_fermi_level_at_valence_band_top_eV": {"0": 0.07, "-1": 6.0, "-2": 12.4}, "formation_energy_with_fermi_level_in_mid_gap_eV": 0.07, "growth_for_these_energies": {"favours_the_defect": "most", "chemical_potentials_from_elements_at_0_K_eV": {"Tb": -0.08, "Y": 0.0}, "in_equilibrium_with": ["solid YOBr from the Materials Project", "solid TbOBr (structure by analogy)"]}}, "structure": {"cell": {"a": 4.064, "b": 11.721, "c": 11.616}, "sites": [["Y", "4c", 0, 0.3819, 0.25], ["Y", "8f", 0, 0.3141, 0.603], ["O", "4c", 0, 0.5666, 0.25], ["O", "4c", 0, 0.809, 0.25], ["O", "8f", 0, 0.27, 0.0896], ["Br", "4a", 0, 0, 0]], "relaxed_in": "r²SCAN", "starting_structure": "a calculated one from the Materials Project"}, "ground_state": {"method": "r²SCAN", "program": "our DFT code", "energy_above_hull_meV_per_atom": 0, "magnetic_order": "none"}, "notes_on_the_results": {"notes": ["Charges from +2 to −2 were calculated, in a supercell of 80 atoms whose images lie 11.6 Å apart. There, at one mean-value k-point, away from Γ, VASP relaxed 18 defect structures with PBEsol, and then, with r²SCAN, the best at each charge that the defect held. A relaxation stops, often at its first step in the second functional, once it is predicted to gain under 4 meV more in the first or 8 meV in the second, and that gain is counted. One that runs out of steps may have up to 50 meV left. The size correction (after Kumagai and Oba) uses a static permittivity of 9.4 to 15.0 by axis. Of two sites it is on the one that is lowest at a charge of 0, by 0.01 eV in PBEsol. Its other charges were started only there, and on another site its levels may differ.", "Aligned by the mean electrostatic potential, HSE06's valence-band top lies 0.73 eV below r²SCAN's, and its conduction-band bottom 0.09 eV above r²SCAN's, whose gap is 4.95 eV with the supercell's settings. Unless it is said below, a deep level stays put while those edges move, so its depth changes by that edge's shift.", "No negative state was found to be stable in the gap (though the crossing (0/−1) lies only 0.15 eV inside the conduction band).", "At a charge of 0, it has 5 O at 2.22 to 2.31 Å and 2 Br at 3.20 Å, where Y had 5 O at 2.21 to 2.30 Å and 2 Br at 3.21 Å. At a charge of +1 the defect has the localised hole. 80% of its orbital is on one O. The O's 3 bonds to Y, of 2.17 to 2.21 Å, lengthen by between 0.11 and 0.15 Å.", "At a charge of −2 it or the atoms near it can rearrange, but the best such structure that was found misses being stable by 0.78 eV where it comes nearest: it has 5 O at 2.27 to 2.35 Å, where Y had 5 O at 2.21 to 2.30 Å.", "The following capture's numbers are only for information, and aren't settled, since the energy of one of its two charges isn't. At a charge of +1 the defect can capture an electron from the conduction-band bottom, which frees 5.17 eV. The atoms then move, by 3.3 amu^½ Å in mass-weighted distance, and give 0.98 eV to phonons, so the emission peaks at 4.20 eV. Of that relaxation, 0.29 eV is the correction for the cell's size, mostly for the ions' polarisation beyond it. The motion and its forces are only those within the cell. By the forces that set off that motion, the phonons' mean energy is 41 meV, and so the Huang–Rhys factor is 24. That makes the band 0.47 eV wide at half its height in the cold, and 0.58 eV at 300 K. The two states' parabolas cross 4.5 eV up, which is the classical barrier to capture without light. Any error in HSE06's gap passes into these energies.", "A hole traps itself beside it by 0.60 eV, and in the perfect crystal by 0.57 eV, so the defect hardly binds it, and the energy and levels at a charge of +1 aren't counted.", "These numbers aren't settled, and are only for information. With the Fermi level at the valence-band top, the formation energy came out at 0.50 eV at a charge of +2 and −0.53 eV at +1. A localised carrier's energy is from an orbital of the distorted cell without it, and moves with its band edge from r²SCAN to HSE06. Counted from the valence-band top, the runs put the level (+1/0) at 0.60 eV."]}, "run_times": {"this_property": ["Our DFT code, r²SCAN single point (16 atoms, 40 k-points): 7 s on 4 vCPUs (Intel Xeon 6975P-C).", "Our DFT code, HSE06 single point with band energies (16 atoms, 24 k-points, bands at 1 k-point): 62 s on 16 vCPUs (AMD EPYC).", "Our DFT code, r²SCAN single point with band energies (16 atoms, 96 k-points, bands at 4 k-points): 12 s on 4 vCPUs (AMD EPYC).", "Our DFT code, r²SCAN DFPT Γ-point phonons, permittivity and Born charges with their ground state (16 atoms, 40 k-points, further k-points of its own for the field's response): 46 s on 16 vCPUs (AMD EPYC).", "pydefect, finite-size charge corrections, 25 runs: 2 to 5 s each on 4 vCPUs (AMD EPYC), summing to 76 s.", "Its runs, timed or not, include those on the perfect crystal, and any on an element, but not those behind its hull of competing phases."]}}